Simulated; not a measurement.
{"material": "amorphous Ti₈₅Bi₈Si₇ oxide", "family": "optical oxide films and glasses", "design": {"base": "Ti", "second": "Bi", "second_percent": 8, "third": "Si", "third_percent": 7, "fourth": null, "fourth_percent": 0}, "nominal_atomic_percent": {"Bi": 2.7, "O": 66.22, "Si": 2.36, "Ti": 28.72}, "method": "One cell of this glass, which learned potentials quenched from the melt and DFT then relaxed. One cell's values scatter about the glass's. Springs kept the hot anions from pairing. So fast a quench leaves more disorder than a real glass has, and the composition may really crystallise or unmix. VASP then calculated the cells in r²SCAN+rVV10 at one k-point, without spin. A cell counts as relaxed if no force is over 0.15 eV/Å. A learned potential proposes how the ions follow a strain or a field, and directions in which it slides are pinned. That can leave one cell's modulus a fifth too high. The moduli are Voigt's averages, an upper bound. Neighbours are counted within 1.32 times the cation's usual distance to its three nearest anions, and their means are over the cations. The mean bond length averages each kind of bond's median. The formation energy is from the elements' crystals and molecules, whose runs had their own cutoff and k-meshes, with no correction. The electrons' responses are plain r²SCAN's. The spectrum is of independent electrons on a finer mesh, with the empty bands raised by HSE06's shift. Tauc's line is fitted where α is 30,000 to 200,000 per cm, and no gap is given where it ends well below the cells' lowest transitions. The index is at 633 nm, from ε∞ in a finite field, with that spectrum's dispersion.", "check_against_measurements": {"summary": "Against measurements on dense films and bulk glasses of oxides and oxynitrides, this method's mean error, and its root-mean-square error in a change, were: density 1% low and 5% (45 cases); Young's modulus 18% low and 21% (29 cases); index 1% high and 3% (34 cases); dielectric constant κ 3% low and 37% (76 cases); Tauc gap 13% low and 23% (31 cases, and 1 with no value). Over amorphous materials of all sorts, they were 1% high and 2% for 50 bond lengths, and 1% high and 13% for 53 coordination numbers. No formation energy or thermal conductivity was compared.", "properties": {"density": {"bar": "met", "least_change_taken_as_resolved": "12%"}, "Young's modulus": {"bar": "missed, with an error in a change of 21% (23% among films), against a bar of 11% and 64% for predicting no change", "least_change_taken_as_resolved": "26%"}, "refractive index": {"bar": "missed, with an error in a change of 4.1% among films, against a bar of 3.5% and 19% for predicting no change", "least_change_taken_as_resolved": "7%"}, "dielectric constant κ": {"bar": "missed, with an error in a change of 37% (45% among films), against a bar of 15% and 90% for predicting no change", "least_change_taken_as_resolved": "57%"}, "Tauc gap": {"bar": "missed, with an error in a change of 23%, against a bar of 9% and 39% for predicting no change", "least_change_taken_as_resolved": "26%"}, "mean bond length": {"bar": "missed, with an error in a change of 2.7% among films, against a bar of 2% and 22% for predicting no change", "least_change_taken_as_resolved": "4%"}, "mean coordination number": {"bar": "missed, with an error in a change of 13% (15% among films), against a bar of 10% and 69% for predicting no change", "least_change_taken_as_resolved": "17%"}}}, "atoms_in_the_cell": {"Bi": 4, "O": 68, "Si": 2, "Ti": 29}, "density_g_per_cm3": 4.321, "youngs_modulus_gpa": 99.11, "mean_coordination": 5.286, "mean_bond_length_angstrom": 1.96, "formation_energy_ev_per_atom": -3.085, "static_dielectric_constant": 23.943, "refractive_index": 2.307, "tauc_gap_ev": 4.061, "bulk_modulus_gpa": 99.179, "shear_modulus_gpa": 37.163, "electronic_dielectric_constant": 5.02, "hse06_gap_between_levels_at_gamma_ev": 4.069, "failures": [], "structure_from_the_learned_potential": {"cubic_cell_side_angstrom": 10.876, "positions_angstrom": {"Bi": [[8.508, 10.503, 5.738], [2.321, 0.642, 7.384], [9.676, 3.49, 4.738], [6.467, 4.562, 3.434]], "O": [[4.368, 4.655, 5.821], [5.35, 7.136, 0.504], [9.937, 4.959, 6.324], [5.285, 10.369, 10.623], [6.624, 2.02, 1.543], [3.086, 8.794, 1.47], [1.915, 8.949, 3.844], [10.406, 8.377, 5.18], [7.481, 8.682, 4.412], [0.514, 7.782, 0.381], [2.441, 10.679, 10.305], [4.824, 8.032, 3.121], [7.612, 5.272, 10.763], [6.415, 7.059, 9.112], [10.335, 3.585, 8.548], [3.524, 1.017, 5.423], [0.965, 6.172, 9.411], [9.827, 0.175, 4.201], [2.591, 3.372, 9.907], [6.802, 0.864, 7.388], [1.864, 4.757, 7.174], [3.899, 8.478, 9.234], [1.805, 6.743, 2.176], [0.638, 1.646, 6.447], [6.288, 6.265, 4.702], [1.076, 2.181, 0.789], [7.595, 0.608, 10.059], [5.84, 8.202, 6.808], [4.935, 2.771, 3.707], [9.426, 0.26, 8.103], [9.946, 0.002, 10.83], [9.413, 5.941, 8.86], [7.513, 3.751, 5.144], [2.09, 4.439, 1.356], [3.956, 5.497, 2.821], [0.404, 6.96, 6.938], [8.599, 4.097, 2.642], [4.632, 10.414, 7.621], [5.476, 2.428, 6.215], [10.119, 8.701, 2.575], [8.262, 7.511, 7.06], [1.738, 6.227, 4.811], [2.176, 9.122, 6.727], [0.747, 1.225, 9.061], [7.65, 7.064, 2.023], [0.248, 4.33, 3.024], [7.537, 3.666, 8.274], [10.509, 5.09, 0.482], [3.782, 7.481, 5.579], [3.174, 6.308, 10.857], [3.215, 2.66, 7.315], [4.283, 0.068, 2.589], [6.758, 0.464, 4.859], [8.192, 10.632, 1.864], [8.926, 2.017, 6.389], [7.291, 9.454, 8.589], [8.633, 8.086, 10.509], [9.708, 1.762, 2.029], [4.865, 4.811, 9.139], [3.766, 2.402, 1.141], [4.683, 9.715, 5.032], [3.652, 6.682, 7.83], [5.092, 1.848, 9.296], [8.936, 2.962, 10.861], [2.41, 3.586, 4.334], [9.118, 6.331, 4.305], [10.361, 8.891, 8.829], [0.873, 10.423, 1.693]], "Si": [[2.418, 3.067, 0.599], [6.996, 7.999, 7.933]], "Ti": [[5.746, 7.887, 4.836], [5.367, 0.494, 5.999], [4.035, 3.228, 8.83], [8.978, 10.054, 9.435], [1.933, 5.004, 3.309], [3.78, 2.877, 5.324], [9.619, 6.807, 6.068], [1.277, 8.039, 5.452], [10.381, 1.853, 7.785], [0.327, 5.195, 7.886], [9.944, 3.665, 1.582], [3.749, 9.532, 10.715], [1.283, 5.962, 0.37], [4.507, 6.528, 9.547], [9.89, 10.784, 2.458], [7.219, 2.707, 6.763], [4.984, 1.697, 2.251], [10.234, 7.411, 9.743], [8.687, 4.312, 9.542], [1.044, 8.618, 2.019], [7.236, 6.956, 0.206], [3.733, 9.496, 3.487], [8.655, 7.758, 3.328], [3.873, 6.884, 1.759], [8.14, 1.321, 0.833], [0.84, 0.581, 10.788], [3.904, 8.559, 7.222], [3.127, 5.786, 6.226], [6.027, 0.302, 9.071]]}}, "structure_relaxed_by_dft": {"cubic_cell_side_angstrom": 10.898, "positions_angstrom": {"Bi": [[8.532, 10.541, 5.819], [2.308, 0.649, 7.376], [9.725, 3.453, 4.751], [6.522, 4.548, 3.424]], "O": [[4.429, 4.651, 5.941], [5.364, 7.119, 0.503], [9.983, 4.955, 6.314], [5.244, 10.401, 10.617], [6.647, 2.003, 1.553], [3.081, 8.814, 1.464], [1.91, 8.966, 3.842], [10.419, 8.399, 5.219], [7.488, 8.701, 4.424], [0.495, 7.793, 0.378], [2.412, 10.698, 10.311], [4.818, 8.063, 3.124], [7.635, 5.288, 10.785], [6.418, 7.087, 9.128], [10.356, 3.593, 8.577], [3.532, 1.034, 5.431], [0.958, 6.178, 9.435], [9.87, 0.213, 4.26], [2.628, 3.362, 9.917], [6.826, 0.847, 7.393], [1.88, 4.782, 7.201], [3.904, 8.498, 9.235], [1.784, 6.761, 2.177], [0.614, 1.691, 6.465], [6.29, 6.272, 4.682], [1.089, 2.188, 0.774], [7.59, 0.576, 10.089], [5.856, 8.205, 6.803], [4.958, 2.786, 3.721], [9.45, 0.237, 8.1], [9.94, 0.033, 10.81], [9.436, 5.938, 8.883], [7.542, 3.748, 5.165], [2.104, 4.459, 1.341], [3.94, 5.527, 2.82], [0.384, 6.962, 6.964], [8.644, 4.099, 2.666], [4.639, 10.431, 7.63], [5.489, 2.417, 6.242], [10.15, 8.715, 2.616], [8.291, 7.526, 7.087], [1.716, 6.274, 4.809], [2.195, 9.129, 6.725], [0.735, 1.233, 9.075], [7.664, 7.076, 2.013], [0.28, 4.284, 3.041], [7.573, 3.653, 8.304], [10.53, 5.081, 0.484], [3.804, 7.471, 5.573], [3.164, 6.362, 10.877], [3.207, 2.659, 7.321], [4.311, 0.075, 2.617], [6.774, 0.472, 4.875], [8.24, 10.647, 1.883], [8.93, 1.992, 6.405], [7.296, 9.48, 8.581], [8.643, 8.112, 10.498], [9.756, 1.747, 2.024], [4.864, 4.839, 9.164], [3.767, 2.401, 1.169], [4.668, 9.723, 5.056], [3.648, 6.702, 7.83], [5.116, 1.868, 9.274], [8.952, 2.959, 0.003], [2.462, 3.709, 4.434], [9.129, 6.358, 4.303], [10.394, 8.916, 8.848], [0.843, 10.446, 1.687]], "Si": [[2.436, 3.078, 0.592], [7.008, 8.012, 7.937]], "Ti": [[5.767, 7.901, 4.835], [5.376, 0.478, 6.001], [4.057, 3.252, 8.814], [8.982, 10.059, 9.45], [1.938, 5.047, 3.313], [3.817, 2.899, 5.361], [9.632, 6.81, 6.067], [1.272, 8.051, 5.466], [10.387, 1.859, 7.821], [0.328, 5.2, 7.895], [9.982, 3.667, 1.587], [3.712, 9.547, 10.716], [1.282, 5.978, 0.362], [4.509, 6.556, 9.561], [9.927, 10.829, 2.523], [7.234, 2.713, 6.778], [5.002, 1.703, 2.268], [10.257, 7.43, 9.752], [8.715, 4.311, 9.574], [1.025, 8.631, 2.025], [7.25, 6.97, 0.199], [3.731, 9.52, 3.495], [8.652, 7.782, 3.328], [3.886, 6.92, 1.751], [8.165, 1.294, 0.831], [0.819, 0.586, 10.812], [3.916, 8.56, 7.215], [3.146, 5.782, 6.223], [6.022, 0.296, 9.077]]}}, "run_times": ["melt and quench on the learned potential PET-MAD-S 1.6 (with VASP's single points, to correct its pressure), 6 runs (98 to 103 atoms): 4,069 to 7,857 s each on 4 vCPUs (AMD EPYC, Intel Xeon).", "r²SCAN+rVV10 relaxation in VASP, 6 runs (98 to 103 atoms): 692 to 10,672 s each on 16 vCPUs (AMD EPYC, Intel Xeon).", "r²SCAN response to a field in VASP, 4 runs (98 to 103 atoms): 979 to 1,977 s each on 16 vCPUs (AMD EPYC, Intel Xeon).", "r²SCAN+rVV10 force constants in VASP, 4 runs (98 to 103 atoms): 722 to 2,069 s each on 16 vCPUs (AMD EPYC, Intel Xeon).", "r²SCAN+rVV10 elastic constants in VASP, with no result, 2 runs: 2,511 to 2,855 s each on 16 vCPUs (AMD EPYC, Intel Xeon).", "HSE06 levels in VASP, 4 runs (98 to 103 atoms): 300 to 386 s each on 16 vCPUs (AMD EPYC, Intel Xeon).", "r²SCAN optical spectrum in VASP, 4 runs (98 to 103 atoms): 682 to 1,045 s each on 16 vCPUs (AMD EPYC, Intel Xeon).", "r²SCAN response to a field in VASP (again, by damped steps, as the Born charges had missed their sum rule) (103 atoms): 4,077 s on 16 vCPUs (AMD EPYC).", "r²SCAN+rVV10 elastic constants in VASP, 4 runs (98 to 103 atoms): 2,301 to 5,326 s each on 16 vCPUs (AMD EPYC)."]}